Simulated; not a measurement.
{"kind": "a ferroelectric domain wall's energy and its barrier to moving", "material": "GaN", "phase": "wurtzite (P6₃mc), whose non-polar parent has flat hexagonal layers. That phase is assumed, and needn't be the stable one, nor switch in practice", "condition": "a bulk crystal strained across its polar axis, by −2% in both directions, with c relaxed, as in a film", "wall": "180° wall on (21-30), an IDB* with a kink every 2½ cells, whose step moves those kinks", "method": "Plane-wave PAW DFT at 0 K, with no applied field and no zero-point energy, in our DFT code, whose builds are named with the runs below. The main method is r²SCAN+rVV10, on whose forces the structures were relaxed. The periodic cell has 108 sites and two walls, and is 28 Å long. Its first two vectors are the single domain's, and its third was free, under that domain's own stress, so that the energies are enthalpies. The two domains were joined at a plane and relaxed, from 3 starts. The learned potential PET-MAD then relaxed 15 shaken or shifted copies of one wall, and found no other low form that passed our tests. The step is a climbing elastic band of 7 images, on which one wall moves by 1.02 Å to its next like place, everywhere at once. PET-MAD relaxed 4 starting paths, and DFT 2 of them, with steps that the potential proposed. All that was done again in r²SCAN and PBEsol, each from its own relaxed crystal. The values in LDA and HSE06 are single points on the main method's structures, stretched to each one's own lattice, which tend to agree better than separate relaxations would. VASP 6.6.1 repeated the main method's points, with its own PAW potentials at 600 eV, and a roughly converged run put another spin state of one structure 3.6 eV higher. Our DFT code's energies are on a 4×3×1 k-mesh through Γ, where the relaxations had it shifted, at a cutoff of 540 eV (510 in HSE06). Its search for lower electronic states was on for each of those points, which were closed shells, without spin. A real wall moves far more easily, by small nuclei and with the help of heat.", "numerical_checks": "In a few early wurtzites and PbTiO₃, VASP's wall energies and barriers on the same structures lay within 3% of these. In 19 walls a search three times as wide changed no energy by over 0.1%, and lowered no barrier by over 3.4 mJ/m² (7%). In short cells of 17 wurtzites and PbTiO₃ the RPA's wall energies lay 3 to 14% over r²SCAN's, and its barriers within 9%. In AgI, CuI and CuBr its energies were 25 to 290% higher, and its barriers up to 41%. In nine fluorites its energies lay within 3%, but for the Pbca wall's, which were about 10 mJ/m² (35 to 71%) lower, and its barriers were up to 54% higher. In longer cells GaN's values moved by under 1%, and the energy and barrier of PbTiO₃'s 90° wall by 1.5 and 11%.", "series": ["The 180° wall on (21-30), an IDB* with a kink every 2½ cells, whose step moves those kinks, in bulk GaN that is strained across its polar axis, changing the biaxial strain"], "lab_check": "No measured barrier or binding energy was found, nor any directly measured wall energy, so those are unchecked. The main method met five of six marks on walls' structure and gap, which were set beforehand. At GaN's (10-10) wall one domain's Ga layers lie 7.5 pm along c from the other's N layers, against a measured 8 ± 1 (7% less), and the wall expands by 4.7 pm, against 0 ± 4, which is the miss (1.7% of the planes' spacing; Labat et al., doi:10.1021/acsnano.5b03857). That plane is lower than (11-20), as is seen. The gap there is unchanged within 0.4%, where luminescence suggests a fall of 0.55% (arXiv:1607.04036). That met its mark only barely, so small changes of a gap shouldn't be trusted. In GaN with 31% Sc, the steps between facing columns are 2% larger for the metals, and 15% smaller for N, than those imaged in a film that its authors modelled at that share (arXiv:2312.08645).", "wall_energy_mJ_per_m2": {"r²SCAN+rVV10": 438.9, "r²SCAN": 412.0, "PBEsol": 409.5, "LDA": 447.4, "HSE06": 397.6, "r²SCAN+rVV10 in VASP": 446.1}, "barrier_to_one_step_mJ_per_m2": {"r²SCAN+rVV10": 247.4, "r²SCAN": 244.3, "PBEsol": 237.3, "LDA": 253.4, "HSE06": 245.3, "r²SCAN+rVV10 in VASP": 248.3}, "agreement": "The methods agree on the sign of the wall's energy, and span 11% of the largest value. The methods agree on the sign of the barrier, and span 6% of the largest value.", "frame": "The wall lies in the xy plane, with the domain A above it and B below, and a step moves it upwards, so that B grows. From the non-polar parent, A's cations are shifted against its anions towards +x, and B's towards −x, and at a 90° wall both towards +z as well. A row is a line of atoms along x.", "in_r²SCAN+rVV10": {"single_domain": {"lattice_Å": {"a": 3.113, "c": 5.225}, "tensile_stress_GPa": {"a": -9.7, "c": 0.0}, "change_of_polarisation_as_the_wall_passes_by_Berry_phases_µC_per_cm2": 285.3}, "expansion_across_the_wall_pm": 5, "offset_of_A's_cation_lattice_from_B's_along_x_and_y_pm": [75, 0], "rows_across_the_wall": {"columns": "element, height above the wall (Å), shift along x (Å) from the middle of its three anions in the basal plane and the two along c", "rows": ["Ga -6.5 -0.672", "Ga -5.8 -0.672", "Ga -5.4 -0.672", "Ga -4.8 -0.670", "Ga -4.4 -0.675", "Ga -3.7 -0.673", "Ga -3.4 -0.676", "Ga -2.7 -0.675", "Ga -2.4 -0.678", "Ga -1.7 -0.676", "Ga -1.4 -0.533", "Ga -0.7 -0.532", "Ga -0.3 -0.534", "Ga 0.3 0.534", "Ga 0.7 0.532", "Ga 1.4 0.533", "Ga 1.7 0.676", "Ga 2.4 0.678", "Ga 2.7 0.675", "Ga 3.4 0.677", "Ga 3.7 0.673", "Ga 4.4 0.675", "Ga 4.8 0.670", "Ga 5.4 0.672", "Ga 5.8 0.672", "Ga 6.5 0.671", "Ga 6.8 0.672"]}, "bonds_and_charges": {"about": "An ion's neighbours are the counter-ions within 1.27 times the mean of its three shortest bonds.", "in_a_domain": {"Ga": {"ions_by_number_of_neighbours": {"4": 2}, "shortest_mean_longest_bond_Å": [1.919, 1.924, 1.941], "least_and_most_Bader_charge": [1.68, 1.68]}, "N": {"least_and_most_Bader_charge": [-1.68, -1.68]}}, "within_2.9_Å_of_the_wall": {"Ga": {"ions_by_number_of_neighbours": {"4": 12}, "shortest_mean_longest_bond_Å": [1.88, 1.917, 1.971], "least_and_most_Bader_charge": [1.68, 1.69]}, "N": {"least_and_most_Bader_charge": [-1.69, -1.68]}}, "the_same_at_the_top_of_the_step": {"Ga": {"ions_by_number_of_neighbours": {"3": 1, "4": 10}, "shortest_mean_longest_bond_Å": [1.858, 1.913, 2.039], "least_and_most_Bader_charge": [1.65, 1.7]}, "N": {"least_and_most_Bader_charge": [-1.72, -1.67]}}}, "step": {"wall's_area_in_the_cell_Å2": 43.0, "images'_energies_meV": [0, 338, 665, 575, 665, 476, 171, 19, 0], "share_of_the_step's_dipole_by_formal_charges": [0.0, 0.15, 0.34, 0.5, 0.66, 0.8, 0.91, 0.97, 1.0], "furthest_move": "Ga, by 0.71 Å", "order": "The cell's 2 moving rows go one after another.", "field_that_would_tilt_every_image_below_the_start_to_first_order_MV_per_cm": 29.0}}, "in_r²SCAN": {"lattice_Å": {"a": 3.12, "c": 5.234}, "tensile_stress_GPa": {"a": -9.7, "c": 0.0}, "change_of_polarisation_as_the_wall_passes_by_Berry_phases_µC_per_cm2": 283.6}, "in_PBEsol": {"lattice_Å": {"a": 3.119, "c": 5.236}, "tensile_stress_GPa": {"a": -9.2, "c": 0.0}, "change_of_polarisation_as_the_wall_passes_by_Berry_phases_µC_per_cm2": 284.2}, "band_edges": {"about": "On the k-mesh, with the potentials lined up in the middles of the domains.", "r²SCAN+rVV10": {"gap_of_a_single_domain_eV": 2.437, "gap_of_the_cell_with_walls_eV": 2.51, "shifts_of_its_valence_and_conduction_edges_eV": [-0.02, 0.05]}, "HSE06": {"gap_of_a_single_domain_eV": 3.313, "gap_of_the_cell_with_walls_eV": 3.391, "shifts_of_its_valence_and_conduction_edges_eV": [-0.02, 0.05]}}, "structure_in_r²SCAN+rVV10": {"about": "The atoms within 5.5 Å of the plane where the domains were joined, in Å.", "cell": [[5.225, 0.0, 0.0], [0.0, 8.237, 0.0], [0.0, 2.934, 27.62]], "atoms": ["Ga 2.159 4.709 -5.462", "N 0.218 4.708 -5.462", "Ga -0.452 0.000 -4.776", "N 2.831 0.001 -4.777", "Ga 2.157 1.767 -4.446", "N 0.218 1.767 -4.443", "Ga -0.454 5.298 -3.764", "N 2.831 5.294 -3.763", "Ga 2.156 7.056 -3.425", "N 0.218 7.059 -3.418", "Ga -0.455 2.355 -2.740", "N 2.838 2.361 -2.748", "Ga 2.155 4.116 -2.401", "N 0.224 4.114 -2.407", "Ga -0.456 7.656 -1.712", "N 2.842 7.648 -1.723", "Ga 2.179 1.164 -1.429", "N 0.208 1.168 -1.420", "Ga -0.433 4.741 -0.733", "N 2.826 4.725 -0.733", "Ga 2.180 6.457 -0.392", "N 0.215 6.472 -0.387", "Ga 0.273 1.780 0.394", "N 2.237 1.764 0.389", "Ga 2.885 3.495 0.734", "N -0.374 3.512 0.734", "Ga 0.273 7.073 1.431", "N 2.244 7.069 1.422", "Ga 2.908 0.581 1.714", "N -0.390 0.589 1.726", "Ga 0.297 4.121 2.402", "N 2.228 4.123 2.408", "Ga 2.907 5.882 2.743", "N -0.386 5.875 2.751", "Ga 0.296 1.181 3.427", "N 2.235 1.177 3.421", "Ga 2.906 2.939 3.765", "N -0.379 2.943 3.764", "Ga 0.295 6.470 4.449", "N 2.234 6.469 4.445", "Ga 2.904 8.236 4.779", "N -0.379 8.236 4.780", "Ga 0.293 3.529 5.462", "N 2.234 3.530 5.462"]}, "run_times": ["r²SCAN+rVV10 relaxation of the unit cell in our DFT code, with starts or steps proposed by the learned potential PET-MAD, and its Berry phases, 2 runs (4 atoms): 25 to 32 s each on 8 vCPUs (AMD EPYC).", "r²SCAN+rVV10 relaxations and elastic bands of a clean wall in our DFT code, with starts or steps proposed by the learned potential PET-MAD (108 atoms): 2,416 s on 8 vCPUs (AMD EPYC).", "r²SCAN+rVV10 single points in our DFT code, with a search for lower electronic states (108 atoms): 160 s on 8 vCPUs (AMD EPYC).", "LDA relaxation of the unit cell in our DFT code, with starts or steps proposed by the learned potential PET-MAD, and its Berry phases, 2 runs (4 atoms): 28 to 38 s each on 8 vCPUs (AMD EPYC).", "LDA single points in our DFT code, with a search for lower electronic states (108 atoms): 102 s on 8 vCPUs (AMD EPYC).", "HSE06 relaxation of the unit cell in our DFT code, with starts or steps proposed by the learned potential PET-MAD, 2 runs (4 atoms): 28 s each on 8 vCPUs (AMD EPYC).", "HSE06 single points in our DFT code, with a search for lower electronic states (108 atoms): 60 s on one H200.", "r²SCAN relaxation of the unit cell in our DFT code, with starts or steps proposed by the learned potential PET-MAD, and its Berry phases, 2 runs (4 atoms): 25 to 29 s each on 8 vCPUs (AMD EPYC).", "r²SCAN relaxations and elastic bands of a clean wall in our DFT code, with starts or steps proposed by the learned potential PET-MAD (108 atoms): 2,579 s on 8 vCPUs (AMD EPYC).", "r²SCAN single points in our DFT code, with a search for lower electronic states (108 atoms): 172 s on 8 vCPUs (AMD EPYC).", "PBEsol relaxation of the unit cell in our DFT code, with starts or steps proposed by the learned potential PET-MAD, and its Berry phases, 2 runs (4 atoms): 22 to 30 s each on 8 vCPUs (AMD EPYC).", "PBEsol relaxations and elastic bands of a clean wall in our DFT code, with starts or steps proposed by the learned potential PET-MAD (108 atoms): 1,724 s on 8 vCPUs (AMD EPYC).", "PBEsol single points in our DFT code, with a search for lower electronic states (108 atoms): 115 s on 8 vCPUs (AMD EPYC)."]}